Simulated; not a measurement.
{"material": "amorphous SiO₂/largely crystalline HfO₂ with an oxide layer of 75% Be and 25% Y", "family": "dipole layers between amorphous silica and largely crystalline hafnia", "design": {"dopant": "Be", "codopant": "Y", "share": 25}, "added_cations_1e14_per_cm2": {"Be": 5.44, "Y": 1.81}, "method": "Learned potentials made this structure. NEP89 quenched the two films, and PET-MAD relaxed them, and then, with every mass set to 25 u, melted the middle of the stack at 5000 K, held it at 3200 K for 4.5 ps, cooled it to 1400 K in 9 ps and then to 100 K, and relaxed it. r²SCAN at 500 eV (PAW, Γ point, dipole correction) then relaxed it for up to 12 steps, towards 0.12 eV/Å. Atoms tagged 0 stayed where the potentials put them, and those tagged 2 moved as one body. The undoped stacks' and crystalline oxides' values were calculated beforehand in the DFT code, with the same PAW files. A threshold shift is the vacuum step of a blank, which is the same stack with a layer of HfO₂, less this stack's.", "check_against_measurements": "This method missed its check: for six elements, differences between mean shifts were 0.32 V off, where 0.25 was allowed and predicting no change gives 0.44. That supports a large change's direction, and not its size. The other quantities are unchecked. No measured shift was compared for Be. Measured with Y alone, in other stacks: −0.14 V for 0.1 nm of its oxide, and −0.22 V for 0.7 nm (Zheng et al., IEEE Transactions on Electron Devices, 2022).", "limits": "There is no silicon channel, gate metal or fixed charge, and the layer was put at the interface by hand. The potentials have no explicit long-range electrostatics. PET-MAD's energies favour large dipoles more than r²SCAN's do, so it probably exaggerates differences between layers. The slab's free faces can set its gap. The melt's height is fixed by an assumed volume for each oxide, which the added thickness mostly repeats.", "note": "This is one small glass. Its step scatters from glass to glass by 0.6 to 1.2 V, depending on the layer, so only the mean of many is a prediction. A state's shares are as the DFT code divides it among the atoms, and another division would give other shares.", "zero_of_the_shifts": "The blank only adds HfO₂ to HfO₂, which should shift nothing, yet its vacuum step lies 0.26 ± 0.05 V from that of the stack with no layer, for an unknown cause. So the zero of these shifts is unsure by about that much, and those from the blank were mostly more negative than the measured ones. This layer's mean shift is negative from the blank and positive from the stack with no layer, so the calculation doesn't show which way it moves a threshold.", "threshold_shift_of_all_cells_V": {"mean": -0.084, "standard_error": 0.073, "cells": 128, "mean_from_the_stack_with_no_layer": 0.18}, "r2SCAN": {"vacuum_step_hafnia_less_silica_eV": -0.915, "slab_gap_eV": 4.276, "highest_filled_state_shares": {"Si": 0.02, "O": 0.95, "Hf": 0.02, "Be": 0.01, "Y": 0.0}, "lowest_empty_state_shares": {"Si": 0.0, "O": 0.4, "Hf": 0.6, "Be": 0.0, "Y": 0.0}, "threshold_shift_V": -0.352, "largest_force_left_eV_per_angstrom": 0.097, "dopants": {"Be": {"effective_coordination_number": 3.22, "oxygen_bond_angstrom": 1.585, "share_of_its_oxygens_on_Si": 0.56, "share_of_its_oxygens_on_Hf": 0.5}, "Y": {"effective_coordination_number": 4.74, "oxygen_bond_angstrom": 2.218, "share_of_its_oxygens_on_Si": 0.3, "share_of_its_oxygens_on_Hf": 0.8}}, "Si_O_Si_bridges": 39, "oxygens_on_one_Si": 18, "O_O_bonds": 0}, "structure_from_the_learned_potentials": {"cell_angstrom": [10.5, 10.5, 28.0], "elements": "Si O Si O O O O O O Si O O Si O O O Si O O O Si O O O Si O O O O O Si O Si Si Si Si Si Si O O O O O Si Si O O O Si O O Si O Si Si O O Si O Si O O O O Si O O O O O Si O O O O Hf O O O O Hf O O Hf O Hf Hf O O O O O Hf O Hf O Hf O Hf Hf Hf O Hf O Hf O Hf O Hf O O Hf O O Hf O Hf O O O O O O Hf Hf Hf Hf O O O O Hf O O O O O O O O O Hf O O Be Be O Y O O Be Be O Y O O O O Be Be O", "tags": "11010110011110111000000011111010111100011100100100101001100110111001000112222112122212121111211211121212221122211211221112111221122222221111221211111111111111111", "positions_angstrom": [[8.568, 4.513, 15.212], [0.301, 9.26, 12.378], [9.562, 9.841, 6.544], [10.369, 6.3, 11.933], [8.583, 8.67, 5.936], [7.724, 5.493, 12.466], [2.732, 6.721, 11.961], [3.155, 3.699, 8.099], [9.185, 4.072, 5.839], [5.393, 8.713, 11.222], [5.026, 4.939, 12.112], [8.416, 8.001, 12.737], [7.91, 8.253, 9.715], [2.905, 9.26, 7.831], [3.466, 2.075, 14.336], [5.784, 3.25, 10.071], [2.811, 9.592, 9.451], [1.441, 1.63, 7.534], [7.373, 2.01, 6.018], [2.531, 6.176, 7.549], [7.741, 3.559, 6.47], [5.068, 5.57, 7.828], [2.299, 7.861, 5.608], [6.284, 1.317, 8.29], [1.517, 1.532, 10.686], [1.307, 2.892, 9.845], [9.279, 9.15, 9.954], [5.316, 7.09, 11.255], [9.124, 1.657, 16.953], [8.574, 0.166, 7.56], [5.613, 8.386, 14.291], [7.752, 3.458, 8.126], [2.699, 2.718, 13.088], [6.98, 2.509, 9.22], [5.176, 3.356, 11.573], [9.937, 1.971, 15.541], [7.122, 0.737, 7.033], [2.515, 6.272, 5.931], [0.587, 4.054, 7.554], [4.119, 9.145, 10.309], [6.088, 2.587, 12.621], [3.596, 5.449, 9.951], [2.121, 0.061, 5.63], [1.067, 1.28, 5.966], [8.789, 6.602, 11.944], [4.037, 5.784, 5.454], [10.129, 0.573, 5.631], [1.464, 8.857, 10.016], [3.575, 5.255, 8.383], [0.416, 9.106, 7.055], [7.019, 4.748, 14.911], [7.108, 8.424, 6.634], [8.627, 4.257, 16.827], [5.492, 5.781, 6.268], [1.964, 9.177, 6.505], [4.261, 8.794, 15.098], [3.652, 2.885, 11.729], [1.657, 3.068, 8.271], [7.347, 8.009, 8.194], [4.025, 6.092, 11.346], [8.262, 6.847, 10.376], [6.373, 9.893, 6.475], [2.035, 4.119, 13.566], [5.666, 6.735, 14.009], [0.158, 9.431, 10.782], [0.985, 2.749, 5.256], [1.237, 5.369, 5.383], [8.066, 1.963, 10.269], [6.233, 7.219, 6.002], [6.572, 4.59, 5.942], [0.334, 4.105, 5.954], [7.016, 8.588, 15.146], [0.497, 6.787, 19.069], [2.297, 8.103, 20.923], [0.534, 3.17, 22.738], [4.046, 6.989, 21.21], [5.792, 5.583, 20.724], [8.757, 0.47, 12.181], [4.02, 1.493, 19.163], [7.55, 0.363, 22.675], [5.595, 0.268, 18.561], [4.042, 3.174, 22.736], [0.54, 0.361, 22.681], [4.04, 1.738, 21.212], [0.516, 1.543, 19.145], [0.546, 6.986, 21.216], [9.308, 5.389, 18.568], [7.538, 3.172, 22.734], [2.189, 1.833, 17.233], [10.227, 0.714, 14.63], [0.532, 3.123, 15.832], [7.464, 0.457, 14.372], [9.288, 4.322, 22.311], [5.557, 3.904, 17.461], [5.881, 5.536, 18.574], [2.284, 0.326, 20.726], [9.485, 0.379, 18.61], [3.903, 9.895, 17.726], [7.327, 2.821, 17.61], [2.288, 4.321, 22.311], [2.276, 0.427, 18.581], [5.79, 2.854, 20.916], [0.298, 8.245, 17.032], [4.038, 5.613, 22.678], [0.536, 1.736, 21.209], [4.052, 8.422, 22.738], [7.521, 7.995, 17.124], [0.575, 4.241, 18.326], [5.791, 4.323, 22.305], [7.546, 8.422, 22.736], [5.796, 8.106, 20.915], [1.272, 5.139, 15.153], [0.688, 9.602, 18.537], [9.289, 5.582, 20.731], [2.098, 5.64, 18.418], [9.233, 6.812, 17.109], [9.299, 9.574, 22.307], [9.299, 8.104, 20.923], [7.561, 1.341, 19.042], [8.818, 2.932, 14.622], [6.458, 9.074, 18.311], [0.551, 8.419, 22.744], [7.543, 6.747, 19.015], [8.923, 9.55, 13.846], [7.782, 1.844, 13.183], [7.541, 1.738, 21.205], [5.799, 9.571, 22.306], [9.002, 9.385, 17.366], [2.595, 4.327, 16.772], [5.793, 0.329, 20.724], [7.537, 5.615, 22.683], [7.546, 6.989, 21.21], [4.043, 0.363, 22.68], [2.287, 2.85, 20.926], [9.294, 0.329, 20.72], [2.282, 5.578, 20.728], [10.215, 8.596, 15.081], [1.606, 1.726, 12.293], [4.013, 6.303, 18.933], [1.527, 6.589, 16.721], [0.54, 5.611, 22.688], [2.297, 9.572, 22.312], [7.589, 4.183, 19.053], [9.288, 2.856, 20.918], [6.285, 5.869, 12.753], [6.202, 5.964, 15.291], [0.128, 0.619, 10.464], [4.033, 2.567, 16.365], [6.744, 9.132, 10.463], [5.922, 1.427, 16.959], [9.035, 0.93, 10.745], [1.282, 6.416, 12.503], [2.648, 0.653, 9.919], [1.711, 8.87, 14.122], [5.432, 9.131, 12.805], [1.532, 6.76, 14.037], [6.127, 6.486, 16.74], [1.987, 9.235, 16.232], [1.352, 3.21, 17.224], [3.515, 9.198, 16.404], [9.82, 5.36, 14.754]]}, "structure_after_r2SCAN": {"cell_angstrom": [10.5, 10.5, 28.0], "elements": "Si O Si O O O O O O Si O O Si O O O Si O O O Si O O O Si O O O O O Si O Si Si Si Si Si Si O O O O O Si Si O O O Si O O Si O Si Si O O Si O Si O O O O Si O O O O O Si O O O O Hf O O O O Hf O O Hf O Hf Hf O O O O O Hf O Hf O Hf O Hf Hf Hf O Hf O Hf O Hf O Hf O O Hf O O Hf O Hf O O O O O O Hf Hf Hf Hf O O O O Hf O O O O O O O O O Hf O O Be Be O Y O O Be Be O Y O O O O Be Be O", "tags": "11010110011110111000000011111010111100011100100100101001100110111001000112222112122212121111211211121212221122211211221112111221122222221111221211111111111111111", "positions_angstrom": [[8.16, 4.319, 14.898], [0.213, 9.112, 12.263], [9.562, 9.841, 6.544], [10.3, 6.014, 11.763], [8.583, 8.67, 5.936], [7.681, 5.169, 12.311], [2.673, 6.622, 11.995], [3.155, 3.699, 8.099], [9.185, 4.072, 5.839], [5.342, 8.614, 11.111], [4.954, 4.821, 12.057], [8.315, 7.694, 12.608], [7.896, 8.094, 9.709], [2.905, 9.26, 7.831], [3.263, 1.963, 14.155], [5.681, 3.25, 9.97], [2.809, 9.596, 9.422], [1.441, 1.63, 7.534], [7.373, 2.01, 6.018], [2.531, 6.176, 7.549], [7.741, 3.559, 6.47], [5.068, 5.57, 7.828], [2.299, 7.861, 5.608], [6.284, 1.317, 8.29], [1.394, 1.46, 10.571], [1.204, 2.864, 9.81], [9.313, 8.905, 9.833], [5.183, 7.025, 11.003], [8.657, 1.422, 16.681], [8.574, 0.166, 7.56], [5.308, 8.217, 14.136], [7.752, 3.458, 8.126], [2.498, 2.617, 12.923], [6.932, 2.53, 9.205], [4.994, 3.271, 11.445], [9.482, 1.769, 15.294], [7.122, 0.737, 7.033], [2.515, 6.272, 5.931], [0.587, 4.054, 7.554], [4.167, 9.233, 10.195], [5.851, 2.381, 12.439], [3.48, 5.375, 9.952], [2.121, 0.061, 5.63], [1.067, 1.28, 5.966], [8.717, 6.311, 11.804], [4.037, 5.784, 5.454], [10.129, 0.573, 5.631], [1.501, 8.815, 9.997], [3.575, 5.255, 8.383], [0.416, 9.106, 7.055], [6.619, 4.694, 14.505], [7.108, 8.424, 6.634], [8.068, 4.047, 16.503], [5.492, 5.781, 6.268], [1.964, 9.177, 6.505], [3.912, 8.581, 14.921], [3.449, 2.854, 11.575], [1.657, 3.068, 8.271], [7.347, 8.009, 8.194], [3.975, 6.02, 11.336], [8.181, 6.627, 10.255], [6.373, 9.893, 6.475], [1.763, 3.98, 13.38], [5.341, 6.592, 13.825], [0.122, 9.318, 10.677], [0.985, 2.749, 5.256], [1.237, 5.369, 5.383], [7.963, 1.946, 10.323], [6.233, 7.219, 6.002], [6.572, 4.59, 5.942], [0.334, 4.105, 5.954], [6.662, 8.4, 15.032], [0.008, 6.414, 18.834], [1.797, 7.744, 20.647], [0.034, 2.811, 22.462], [3.546, 6.63, 20.933], [5.292, 5.224, 20.448], [8.645, 0.167, 11.899], [3.518, 1.187, 18.847], [7.05, 0.004, 22.398], [5.172, -0.039, 18.342], [3.542, 2.815, 22.46], [0.04, 0.002, 22.404], [3.54, 1.38, 20.935], [0.027, 1.178, 18.855], [0.046, 6.628, 20.94], [8.839, 5.08, 18.302], [7.038, 2.814, 22.458], [1.662, 1.44, 16.933], [9.854, 0.55, 14.376], [0.087, 2.9, 15.589], [7.187, 0.179, 13.968], [8.788, 3.963, 22.035], [5.126, 3.652, 17.105], [5.415, 5.226, 18.304], [1.784, -0.033, 20.45], [8.979, 0.054, 18.335], [3.577, 9.418, 17.653], [6.87, 2.526, 17.323], [1.788, 3.962, 22.035], [1.798, 0.017, 18.263], [5.29, 2.495, 20.64], [-0.097, 7.965, 16.783], [3.538, 5.254, 22.401], [0.036, 1.377, 20.933], [3.552, 8.063, 22.462], [7.143, 7.75, 16.949], [0.054, 3.902, 18.063], [5.291, 3.964, 22.029], [7.046, 8.063, 22.46], [5.296, 7.747, 20.638], [0.89, 4.879, 14.992], [0.185, 9.243, 18.354], [8.789, 5.223, 20.454], [1.625, 5.283, 18.224], [8.815, 6.557, 16.878], [8.799, 9.216, 22.031], [8.799, 7.745, 20.646], [7.103, 1.091, 18.788], [8.371, 2.726, 14.35], [6.354, 8.939, 18.245], [0.051, 8.06, 22.467], [7.07, 6.423, 18.753], [8.749, 9.336, 13.601], [7.57, 1.572, 12.803], [7.041, 1.379, 20.929], [5.299, 9.212, 22.03], [8.646, 9.142, 16.953], [2.141, 3.97, 16.64], [5.293, -0.029, 20.448], [7.037, 5.256, 22.407], [7.046, 6.63, 20.934], [3.542, 0.004, 22.403], [1.787, 2.491, 20.65], [8.794, -0.03, 20.443], [1.782, 5.219, 20.452], [10.027, 8.385, 14.84], [1.425, 1.595, 12.174], [3.539, 5.965, 18.689], [1.127, 6.284, 16.541], [0.04, 5.252, 22.412], [1.797, 9.213, 22.035], [7.104, 3.869, 18.771], [8.788, 2.498, 20.641], [6.312, 5.386, 12.976], [5.727, 5.807, 15.117], [0.042, 0.507, 10.282], [3.586, 2.251, 16.243], [6.774, 8.997, 10.488], [5.472, 1.114, 16.728], [8.974, 0.817, 10.578], [1.194, 6.126, 12.393], [2.588, 0.652, 9.846], [1.569, 8.562, 13.969], [5.225, 9.001, 12.688], [1.269, 6.489, 13.928], [5.659, 6.293, 16.543], [1.675, 8.982, 16.161], [0.879, 2.87, 16.991], [3.197, 8.854, 16.282], [9.455, 5.148, 14.545]]}, "run_times": ["melt and quench of 2 cells with the learned potential PET-MAD, 64 runs (161 atoms): 2,073 to 7,025 s each on 4 vCPUs (AMD EPYC, Intel Xeon).", "r²SCAN relaxation, 128 runs (161 atoms): 112 to 794 s each on 16 vCPUs (AMD EPYC, Intel Xeon).", "HSE06 single point, 4 runs (161 atoms): 350 to 705 s each on 16 vCPUs (AMD EPYC, Intel Xeon)."]}